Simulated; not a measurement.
{"formula": "EuNbO3", "space_group": "Imma", "property": "magnetic ground state among collinear orders", "method": {"name": "r²SCAN", "program": "dft", "known_error": "On compounds whose moments are Eu's in our tests, it told rightly whether a magnet has a net moment or is an antiferromagnet in 40 of 65, gave a net moment to 25 of the 51 antiferromagnets, and gave moments to all 6 that have no magnetic order. Its competing phases and elements may have used one too. Put on one zero, their energies agreed within 0.13 meV per atom in nine of ten, but about one magnetic run in fifty ended in another state."}, "notes": ["The moments are spins alone, and a site's is that within a sphere whose radius is about 0.4 of its atom's shortest bond.", "The polarisation is averaged over about 0.1 eV.", "Eu's filled 4f levels lie too high, and can add states of one spin at the Fermi level, so the polarisation may be far too large.", "r²SCAN puts Eu's filled 4f levels too high, which narrows the gap of a compound of divalent Eu or closes it, and its volume can be 5% too small.", "Without a U, r²SCAN can turn an insulating oxide or halide with moments into a metal.", "r²SCAN can choose the wrong magnetic order in a metal."], "caution": "Some of these results are doubtful; see the notes after them.", "values": {"magnetic_order": "ferromagnetic", "kind_of_order_is_decided_in_this_method": false, "net_moment_μB_per_formula_unit": 6.81, "magnetisation_T": 1.23, "site_moments_μB": {"Eu": 6.71, "Nb": -0.05}, "spin_polarisation_at_fermi_level_percent": 7, "list_of_orders": [{"order": "spins opposed in none of the Eu–Eu pairs at 3.97 Å, half at 3.99 Å, 2/5 at 5.67 Å and all at 5.72 Å", "energy_meV_per_magnetic_atom": -1.3}, {"order": "spins opposed in all of the Eu–Eu pairs at 3.97 Å, half at 3.99 Å, 2/5 at 5.67 Å and all at 5.72 Å", "energy_meV_per_magnetic_atom": -0.7}, {"order": "parallel spins", "energy_meV_per_magnetic_atom": 0}, {"order": "spins opposed in all of the Eu–Eu pairs at 3.97 Å, none at 3.99 Å, 4/5 at 5.67 Å and none at 5.72 Å", "energy_meV_per_magnetic_atom": 0.4}]}, "structure": {"cell": {"a": 5.668, "b": 7.99, "c": 5.722}, "sites": [["Eu", "4e", 0, 0.25, 0.4931], ["Nb", "4a", 0, 0, 0], ["O", "4e", 0, 0.25, 0.9363], ["O", "8g", 0.25, 0.0339, 0.25]], "relaxed_in": "r²SCAN", "starting_structure": "a measured one from the Crystallography Open Database"}, "measured": ["The measured magnetic order of its Eu atoms is ferromagnetic (quoted by Djabri et al., 2020).", "A real order can be non-collinear, or repeat over a longer distance than any of the few arrangements that are calculated."], "ground_state": {"method": "r²SCAN", "program": "dft", "energy_above_hull_meV_per_atom": 22}, "notes_on_the_results": {"notes": ["By their coarse meshes of k-points, the list's energies can be several meV off.", "The magnetic order is undecided, since the lowest states are too close to rank with confidence. One of them has opposed spins and no net moment, and the values are for another. The pairs that O bridges at over 140° are Eu–O–Eu at 5.67 Å (164 to 173°) and 5.72 Å (180°).", "This is the lowest state found from 11 collinear starts. The list's distances and energies, per Eu, are from rougher runs with fewer k-points, on the structure relaxed from parallel spins. With the two compared states relaxed and with the full k-points, the best other state lies 0.3 meV per Eu higher. The list leaves out further states, from +2.6 up."]}}